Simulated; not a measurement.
{"formula": "Bi4MgO8", "space_group": "P-1", "property": "effective masses", "method": {"name": "r²SCAN without spin–orbit coupling or phonons, as the bare bands' conductivity masses, averaged over each edge's carriers at 300 K", "program": "The DFT code and BoltzTraP2 26.3.1", "known_error": "In our tests against HSE06 with spin–orbit coupling, r²SCAN's mean masses were 8% off for the electrons of 12 semiconductors and 13% off for the holes of nine, which were mostly too light."}, "notes": ["A carrier's mass is the harmonic mean over directions.", "The distance to the next band is the least at one k-point, among the states within 0.1 eV of the edge.", "Spin–orbit coupling on its heavy atoms can change the masses markedly.", "Coordinates of k are in the reciprocal axes of the conventional cell."], "caution": "The crystal's structure or ground state is in some doubt; see the notes after the results.", "values": {"electron_mass_mₑ": 0.79, "electron_masses_by_direction_mₑ": {"at 41° from b": 0.42, "at 27° from a": 0.82, "at 7° from the normal to the ab plane": 5.0}, "electron_density_of_states_mass_mₑ": 1.6, "effective_density_of_conduction_states_at_300_K_per_cm3": 5.2e+19, "conduction_bottom_at": "near k = (−0.49, 0.01, 0.2)", "distance_to_the_next_conduction_band_eV": 1.71, "hole_mass_mₑ": 1.8, "hole_masses_by_direction_mₑ": {"at 17° from the normal to the ab plane": 1.3, "at 27° from b": 1.8, "at 16° from a": 2.5}, "hole_density_of_states_mass_mₑ": 2.7, "effective_density_of_valence_states_at_300_K_per_cm3": 1.1e+20, "valence_top_at": "near k = (0.19, −0.63, 0.16)", "distance_to_the_next_valence_band_eV": 0.27}, "structure": {"cell": {"a": 6.262, "b": 6.27, "c": 6.454, "alpha": 110.5, "beta": 111.82, "gamma": 104.56}, "sites": [["Bi", "1a", 0, 0, 0], ["Bi", "1f", 0.5, 0, 0.5], ["Bi", "2i", 0.2978, 0.4944, 0.7212], ["Mg", "1c", 0, 0.5, 0], ["O", "2i", 0.0048, 0.6644, 0.7684], ["O", "2i", 0.0466, 0.8475, 0.2528], ["O", "2i", 0.3984, 0.6381, 0.1327], ["O", "2i", 0.4153, 0.1889, 0.2351]], "relaxed_in": "r²SCAN", "starting_structure": "a calculated one from the Materials Project"}, "ground_state": {"method": "r²SCAN", "program": "dft", "energy_above_hull_meV_per_atom": 89, "magnetic_order": "none"}, "notes_on_the_results": {"notes": ["The remaining notes are on the crystal's structure and ground state.", "Learned potentials relaxed some other structures of this formula and put them higher, and DFT didn't calculate them, so one may still be lower.", "At its size, the gap in r²SCAN is typically 20 to 40% too narrow, by our tests, and can be under half the real one."]}, "run_times": {"this_property": ["r²SCAN single point with band energies, 5 runs (13 atoms, 4×4×4 k-mesh): from 8 s (bands at 285 k-points) to 13 s (bands at 320 k-points) on 16 vCPUs (AMD EPYC), summing to 53 s.", "r²SCAN single point with band energies (13 atoms, 4×4×4 k-mesh, bands at 2 k-points): 10 s on 4 vCPUs (AMD EPYC).", "BoltzTraP2, band interpolation and Boltzmann transport (13 atoms, 3 bands, 663 irreducible k-points): 8 s on 4 vCPUs (Intel Xeon).", "Together these used 15 vCPU-minutes."]}}